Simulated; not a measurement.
{"formula": "ZrRh4Zn2Al", "space_group": "P4/mmm", "property": "electric field gradients and quadrupole couplings", "method": {"name": "r²SCAN", "program": "dft", "known_error": "In our tests on 74 crystals, 83 quadrupole couplings of various elements lay typically 10% from the measured ones, and within 25% four times in five, though small ones can be far off."}, "notes": ["The gradients are for atoms at rest. Vzz is the tensor's principal value of largest size. A coupling is the size of eQVzz/h, for the isotope's tabulated quadrupole moment Q (Stone, IAEA, INDC(NDS)-0833, 2021). A site's number counts its element's sites in the structure's order."], "caution": "Some of these results are doubtful; see the notes after them.", "structure": {"cell": {"a": 4.293, "c": 6.189}, "sites": [["Zr", "1a", 0, 0, 0], ["Rh", "4i", 0, 0.5, 0.2642], ["Zn", "1b", 0, 0, 0.5], ["Zn", "1c", 0.5, 0.5, 0], ["Al", "1d", 0.5, 0.5, 0.5]], "relaxed_in": "r²SCAN", "starting_structure": "a calculated one from the Open Quantum Materials Database"}, "values": {"sites": {"Zr": {"Vzz_1e21_V_per_m2": 1.0, "asymmetry": 0.0, "isotope": "91Zr", "quadrupole_coupling_size_MHz": 4.25, "highest_NQR_line_MHz": 1.27}, "Rh": {"Vzz_1e21_V_per_m2": -2.53, "asymmetry": 0.2}, "Zn1": {"Vzz_1e21_V_per_m2": -0.84, "asymmetry": 0.0, "isotope": "67Zn", "quadrupole_coupling_size_MHz": 2.47, "highest_NQR_line_MHz": 0.74}, "Zn2": {"Vzz_1e21_V_per_m2": 1.1, "asymmetry": 0.0, "isotope": "67Zn", "quadrupole_coupling_size_MHz": 3.26, "highest_NQR_line_MHz": 0.978}, "Al": {"Vzz_1e21_V_per_m2": 0.1, "asymmetry": 0.0, "Vzz_axis": "along c", "isotope": "27Al", "quadrupole_coupling_size_MHz": 0.368, "highest_NQR_line_MHz": 0.11}}}, "ground_state": {"method": "r²SCAN", "program": "dft", "energy_above_hull_meV_per_atom": 0, "magnetic_order": "none"}, "notes_on_the_results": {"notes": ["By Löwdin's projections, Al's p orbital along the axis of Vzz holds 0.83 electrons, and the two across it 0.84 each on average. These counts move charge from anions to cations, so they compare only between sites with like neighbours, and to about 0.03 electron. In our tests an imbalance of under 0.2 electron followed the gradient poorly.", "At Zr, Rh, Zn1 and Zn2, a coarser mesh of k-points may change the gradient by up to a quarter, or by 0.04 × 10²¹ V/m² where it is small."]}, "run_times": {"this_property": ["r²SCAN single point with electric field gradients (8 atoms, 3,528 k-points): 14 s on 16 vCPUs (AMD EPYC).", "r²SCAN single point with electric field gradients (8 atoms, 1,694 k-points): 25 s on 4 vCPUs (AMD EPYC).", "r²SCAN single point (8 atoms, 768 k-points): 19 s on 4 vCPUs (AMD EPYC).", "Together these used 6.7 vCPU-minutes."]}}